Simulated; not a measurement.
{"formula": "Cu3CrF8", "space_group": "C2", "property": "orbital make-up of the electronic states", "method": {"name": "r²SCAN+U (U = 3 eV on Cu and 1 eV on Cr), with Löwdin's projections of the states", "program": "our DFT code", "known_error": "In our tests on eleven compounds of Cr to Ni, VASP's U, which acts on other orbitals than our DFT code's, gave the d states 1 to 9 points more of the valence edge, in one made the lowest empty state another band's, and moved the d states' centre up by up to 0.4 eV and the anion's p down by up to 0.6 in the five where those were compared, while another choice of orbitals often changes a share by 10 to 60% of itself."}, "notes": ["Our DFT code projects the states on free atoms' orbitals, made orthogonal by Löwdin's method, and our own script averages over energy, so counts and shares are approximate.", "A shell's centre is the mean energy of the middle 80% of its filled states, over all its element's atoms, and its marks are the means around their 10% and 90% points. Its count includes its share of the bonds, so a formally empty shell has one too.", "What a shell has below the lowest energy that is counted, as in the 2s bands of N, O and F, is left out, so its count can be short.", "Energies are from the Fermi level, and states are counted down to −12 eV. A shell may have gaps between its marks, so its centre is a mean and needn't be a level. Weight in a distant band can pull a mark far out, and the centre too.", "The U lowers the filled states of the shell that it acts on and raises the empty ones, so these figures depend on its size.", "Densities of states are of both spins, and are converged to about 5%, except beside narrow peaks and in dips. Those at the Fermi level are averaged over about 0.1 eV, so beside a steep edge they take in its tail.", "The rest of the states lies in shells that aren't named, such as most elements' outer s, or in no orbital, as between the atoms. Most metals' empty p shells aren't projected on, so their neighbours' counts and shares take in part of that weight.", "The remaining notes are on the crystal's structure and ground state.", "r²SCAN+U can choose the wrong magnetic order, or give one to a crystal that really has none.", "With a U, an order of the d orbitals can distort a crystal far more than it really does."], "caution": "The crystal's structure or ground state is in some doubt; see the notes after the results.", "structure": {"cell": {"a": 5.307, "b": 9.713, "c": 6.045, "beta": 92.67}, "sites": [["Cu", "2a", 0, 0, 0], ["Cu", "4c", 0.2427, 0.2512, 0.7555], ["Cr", "2b", 0, 0.9897, 0.5], ["F", "2a", 0, 0.1966, 0], ["F", "2a", 0, 0.8003, 0], ["F", "2b", 0, 0.1902, 0.5], ["F", "2b", 0, 0.7928, 0.5], ["F", "4c", 0.2256, 0.004, 0.756], ["F", "4c", 0.2402, 0.4776, 0.7031]], "relaxed_in": "r²SCAN+U (U = 3 eV on Cu and 1 eV on Cr)", "starting_structure": "a calculated one from the Alexandria database"}, "values": {"filled_shells": {"Cu 3d": {"electrons_per_atom": 9.4, "centre_eV": -3.52, "lower_mark_eV": -6.7, "upper_mark_eV": -1.9}, "Cr 3d": {"electrons_per_atom": 3.9, "centre_eV": -3.83, "lower_mark_eV": -7.2, "upper_mark_eV": -1.9}, "F 2p": {"electrons_per_atom": 5.7, "centre_eV": -5.69, "lower_mark_eV": -7.4, "upper_mark_eV": -3.5}}, "states_at_the_fermi_level_per_eV_per_atom": 0.18, "mean_states_per_eV_per_atom_in_ranges_from_the_fermi_level": {"−1.5 to 0 eV": 0.056, "−0.3 to 0 eV": 0.19, "0 to 0.3 eV": 0.16, "0 to 1.5 eV": 0.11}, "shares_at_the_fermi_level_percent": {"Cu 3d": 85, "F 2p": 11, "the rest": 4}, "states_at_the_fermi_level_per_eV_per_atom_of_its_element": {"Cu 3d": 0.63, "Cr 3d": 0.008, "F 2p": 0.03}}, "ground_state": {"method": "r²SCAN+U", "program": "our DFT code", "energy_above_hull_meV_per_atom": 103, "magnetic_order": "antiferromagnetic", "kind_of_order_is_decided_in_this_method": false}, "notes_on_the_results": {"notes": ["Within 1.5 eV of the Fermi level the density of states, per eV and atom and averaged over about 0.1 eV, is highest (0.54) at +0.55 eV. It stays above half of that from +0.48 to +0.62 eV. Within 1.5 eV of the Fermi level it is lowest (0.000) at +1.45 eV.", "The remaining notes are on the crystal's structure and ground state.", "The crystal's relaxation began in space group C222 with 12 atoms in the primitive cell, and didn't keep that symmetry.", "The lowest calculated mixture of competing phases rests on the fitted energy of Cu, with which that metal's compounds are usually off by 0.1 eV for each of its atoms, and seldom by over 0.3. Alloys and other metal-rich compounds of Cu are left out in r²SCAN+U, and one of them might lower the mixture.", "The magnetic order is undecided, since the lowest states are too close to rank with confidence.", "The pattern of the opposed spins is in doubt, since the order that was lowest in rougher runs seems to lack a change of structure by which the ground state gained.", "The electrons with a U may settle in several states, and this is the lowest that a search found in this cell.", "The crystal comes out as a metal with its U, which suits insulators: a U favours moments, and an order of charges or orbitals that would open a gap can be missed."]}, "run_times": {"this_property": ["Our DFT code, r²SCAN+U single point with density of states (24 atoms, 168 k-points, 1,001-point k-mesh for the density of states, spin-polarised): 6.1 min on 16 vCPUs (AMD EPYC)."]}}